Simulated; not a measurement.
{"formula": "Mn2Co21B6", "space_group": "Fm-3m", "property": "electric field gradients and quadrupole couplings", "method": {"name": "r²SCAN", "program": "dft", "known_error": "In our tests on 74 crystals, none a known magnet or with a U, 83 quadrupole couplings lay typically 10% from the measured ones, but small ones can be far off, and in four salts with nearly degenerate d orbitals Fe's Mössbauer splittings were mostly 1.6 to 3 times too large."}, "notes": ["The gradients are for atoms at rest. Vzz is the tensor's principal value of largest size. A coupling is the size of eQVzz/h, for the isotope's tabulated quadrupole moment Q (Stone, IAEA, INDC(NDS)-0833, 2021). A site's number counts its element's sites in the structure's order.", "The gradients are those of the magnetic state, whose order, uneven filling of the orbitals or slight distortion can give a site a gradient or an asymmetry that the structure's symmetry forbids. Where it makes a site's atoms differ, the largest is given. An NQR line leaves out the hyperfine field of that order, which would split it.", "The remaining notes are on the crystal's structure and ground state.", "r²SCAN puts the magnetic metals Cr, Fe and Co too low in energy beside many of their compounds, so one that has been made can seem unstable, most of all where that element is among its competing phases.", "r²SCAN can give a metal moments that are too large, or that the real one lacks, and can choose the wrong order."], "caution": "Some of these results are doubtful; see the notes after them.", "structure": {"cell": {"a": 10.414}, "sites": [["Mn", "8c", 0.25, 0.25, 0.25], ["Co", "4a", 0, 0, 0], ["Co", "32f", 0.3832, 0.3832, 0.3832], ["Co", "48h", 0, 0.1716, 0.1716], ["B", "24e", 0.2727, 0, 0]], "relaxed_in": "r²SCAN", "starting_structure": "a calculated one from the Materials Project"}, "values": {"sites": {"Mn": {"Vzz_1e21_V_per_m2": 0.0}, "Co1": {"Vzz_1e21_V_per_m2": 0.0}, "Co2": {"Vzz_1e21_V_per_m2": -2.75, "asymmetry": 0.0, "isotope": "59Co", "quadrupole_coupling_size_MHz": 28.0, "highest_NQR_line_MHz": 5.99}, "Co3": {"Vzz_1e21_V_per_m2": 5.1, "asymmetry": 0.6, "isotope": "59Co", "quadrupole_coupling_size_MHz": 51.8, "highest_NQR_line_MHz": 10.7}, "B": {"Vzz_1e21_V_per_m2": 0.3, "asymmetry": 0.0, "Vzz_axis": "along ⟨100⟩", "isotope": "11B", "quadrupole_coupling_size_MHz": 0.293, "highest_NQR_line_MHz": 0.146}}}, "ground_state": {"method": "r²SCAN", "program": "dft", "energy_above_hull_meV_per_atom": 44, "magnetic_order": "ferromagnetic"}, "notes_on_the_results": {"notes": ["Among the atoms of B, Vzz lies along 3 different directions.", "By Löwdin's projections, B's p orbital along the axis of Vzz holds 0.97 electrons, and the two across it 1.01 each on average. These counts move charge from anions to cations, so they compare only between sites with like neighbours, and to about 0.03 electron. In our tests an imbalance of under 0.2 electron followed the gradient poorly.", "At Co2 and Co3, a coarser mesh of k-points may change the gradient by up to a quarter, or by 0.04 × 10²¹ V/m² where it is small."]}, "run_times": {"this_property": ["r²SCAN single point with electric field gradients, 2 runs (29 atoms, spin-polarised): 34 s (6×6×6 k-mesh) and 40 s (7×7×7 k-mesh) on 16 vCPUs (AMD EPYC).", "r²SCAN single point (29 atoms, 7×7×7 k-mesh, spin-polarised): 42 s on 16 vCPUs (AMD EPYC).", "Together these used 31 vCPU-minutes."]}}